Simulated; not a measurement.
{"formula": "C12H10O12Pb3", "space_group": "C2/c", "property": "one free layer's structure and bands, and the energy to peel it off the crystal", "method": {"name": "r²SCAN+rVV10, with HSE06 for the gap that is marked so", "program": "dft", "known_error": "In our tests its exfoliation energies lay within the wide scatter of measurements for three crystals and 35% under the one measurement for a fourth, the gaps of 11 monolayers were on average a fifth narrower than tunnelling spectra give on a substrate (which itself narrows them), and the ionisation energies of three dichalcogenides were within 0.15 eV of the usual values on a substrate, so that with the narrow gaps their affinities came out 0.4 to 0.6 eV too large, while wide-gap BN's ionisation energy was 1.5 eV too small. Those tests were all without HSE06."}, "notes": ["X lies along the layer's a, and Y along its b.", "Here k is in the reciprocal vectors of the layer's cell.", "The layer's other figures leave out spin–orbit coupling.", "The shortest contact between the crystal's layers is H–O.", "The layer was relaxed with about 14 Å of vacuum between its images, keeping its symmetry, and wasn't tested for distortions or unstable vibrations. Its cell is converged to about 0.3% by its stress, with any steps made between relaxations in fixed cells.", "The space group and the ground state are the bulk crystal's, as are the sizes of the errors in the later notes, though their warnings about the method hold for the layer too.", "The remaining notes are on the crystal's structure and ground state.", "The gap in r²SCAN+rVV10 is typically 20 to 30% too narrow, by our tests.", "With spin–orbit coupling a gap in r²SCAN+rVV10 is usually too narrow, so it needn't be nearer the real one than the gap without."], "caution": "Some of these results are doubtful; see the notes after them.", "values": {"exfoliation_energy_meV_per_Å2": 26.6, "exfoliation_energy_meV_per_atom": 28, "layer_band_gap_eV": 4.45, "layer_gap_is_direct": null, "layer_least_direct_gap_eV": 4.49, "layer_least_direct_gap_at": "a point 0.8 of the way from Γ to X", "layer_band_gap_hse06_eV": 5.33, "layer_band_gap_with_spin_orbit_eV": 4.08, "layer_ionisation_energy_eV": 6.18, "layer_electron_affinity_eV": 1.73, "layer_magnetic_order": "none", "layer_thickness_between_outermost_nuclei_Å": 8.08, "layer_strain_when_freed_percent": {"least": -1.2, "greatest": 0.9}, "layer_spacing_in_the_crystal_Å": 9.68, "shortest_contact_between_layers_Å": 2.46}, "structure": {"free_layer": {"layer_group_in_its_standard_setting": "p2/b11", "cell": {"a": 8.021, "b": 9.795, "gamma": 90.0}, "columns": ["element", "x", "y", "height_Å"], "atoms": [["Pb", 0.4774, 0.9595, -3.484], ["Pb", 0.5226, 0.4594, -3.484], ["Pb", 0.4653, 0.25, 0.0], ["Pb", 0.5347, 0.75, 0.0], ["Pb", 0.4774, 0.5406, 3.484], ["Pb", 0.5226, 0.0406, 3.484], ["H", 0.0335, 0.3123, -3.639], ["H", 0.9665, 0.8123, -3.639], ["H", 0.1066, 0.5798, -3.407], ["H", 0.8933, 0.0798, -3.407], ["H", 0.0554, 0.3148, -1.889], ["H", 0.9446, 0.8148, -1.889], ["H", 0.0039, 0.0286, -1.133], ["H", 0.9961, 0.5286, -1.133], ["H", 0.1047, 0.6654, -0.462], ["H", 0.8953, 0.1654, -0.462], ["H", 0.1047, 0.8346, 0.462], ["H", 0.8953, 0.3346, 0.462], ["H", 0.0039, 0.4714, 1.133], ["H", 0.9961, 0.9714, 1.133], ["H", 0.0554, 0.1852, 1.889], ["H", 0.9446, 0.6852, 1.889], ["H", 0.1066, 0.9202, 3.407], ["H", 0.8933, 0.4202, 3.407], ["H", 0.0335, 0.1877, 3.639], ["H", 0.9665, 0.6877, 3.639], ["C", 0.2098, 0.1715, -2.905], ["C", 0.7903, 0.6715, -2.905], ["C", 0.258, 0.7478, -2.878], ["C", 0.742, 0.2478, -2.878], ["C", 0.0459, 0.2473, -2.751], ["C", 0.9541, 0.7473, -2.751], ["C", 0.1098, 0.6563, -2.613], ["C", 0.8902, 0.1563, -2.613], ["C", 0.1099, 0.5877, -1.249], ["C", 0.8901, 0.0877, -1.249], ["C", 0.257, 0.4986, -0.904], ["C", 0.743, 0.9986, -0.904], ["C", 0.257, 0.0014, 0.904], ["C", 0.743, 0.5014, 0.904], ["C", 0.1099, 0.9123, 1.249], ["C", 0.8901, 0.4123, 1.249], ["C", 0.1098, 0.8437, 2.613], ["C", 0.8902, 0.3437, 2.613], ["C", 0.0459, 0.2527, 2.751], ["C", 0.9541, 0.7527, 2.751], ["C", 0.258, 0.7522, 2.878], ["C", 0.742, 0.2522, 2.878], ["C", 0.2098, 0.3285, 2.905], ["C", 0.7903, 0.8285, 2.905], ["O", 0.3175, 0.7513, -4.04], ["O", 0.6825, 0.2513, -4.04], ["O", 0.2063, 0.0545, -3.433], ["O", 0.7937, 0.5545, -3.433], ["O", 0.3436, 0.2297, -2.549], ["O", 0.6564, 0.7297, -2.549], ["O", 0.3113, 0.827, -1.957], ["O", 0.6887, 0.327, -1.957], ["O", 0.4007, 0.5265, -1.383], ["O", 0.5993, 0.0265, -1.383], ["O", 0.2326, 0.4022, -0.105], ["O", 0.7674, 0.9022, -0.105], ["O", 0.2326, 0.0978, 0.105], ["O", 0.7674, 0.5978, 0.105], ["O", 0.4007, 0.9735, 1.383], ["O", 0.5993, 0.4735, 1.383], ["O", 0.3113, 0.673, 1.957], ["O", 0.6887, 0.173, 1.957], ["O", 0.3436, 0.2703, 2.549], ["O", 0.6564, 0.7702, 2.549], ["O", 0.2063, 0.4455, 3.433], ["O", 0.7937, 0.9455, 3.433], ["O", 0.3175, 0.7487, 4.04], ["O", 0.6825, 0.2487, 4.04]], "relaxed_in": "r²SCAN+rVV10"}, "bulk_crystal": {"cell": {"a": 19.388, "b": 8.115, "c": 9.705, "beta": 92.88}, "sites": [["Pb", "4e", 0, 0.0355, 0.25], ["Pb", "8f", 0.1849, 0.0345, 0.5448], ["H", "8f", 0.0211, 0.3895, 0.8349], ["H", "8f", 0.0561, 0.5002, 0.9743], ["H", "8f", 0.0923, 0.4389, 0.1987], ["H", "8f", 0.1728, 0.3898, 0.9359], ["H", "8f", 0.1827, 0.4653, 0.1988], ["C", "8f", 0.0465, 0.2416, 0.0059], ["C", "8f", 0.0623, 0.3868, 0.9163], ["C", "8f", 0.1323, 0.3882, 0.8533], ["C", "8f", 0.1388, 0.4551, 0.2651], ["C", "8f", 0.1476, 0.2432, 0.7619], ["C", "8f", 0.1514, 0.3, 0.3488], ["O", "8f", 0.0059, 0.2663, 0.1007], ["O", "8f", 0.0721, 0.1014, 0.9806], ["O", "8f", 0.1016, 0.1895, 0.6754], ["O", "8f", 0.1317, 0.1615, 0.3029], ["O", "8f", 0.1847, 0.3139, 0.4644], ["O", "8f", 0.2085, 0.1878, 0.7672]], "relaxed_in": "r²SCAN+rVV10", "starting_structure": "a measured one from the Crystallography Open Database"}}, "ground_state": {"method": "r²SCAN+rVV10", "program": "dft", "energy_above_hull_meV_per_atom": 115, "magnetic_order": "none"}, "notes_on_the_results": {"notes": ["The layer's gap comes out indirect, with its valence top at a point 0.4 of the way from Γ to X and its conduction bottom at a point near k = (0.49, 0.41), but by under 0.1 eV, too little for the method to settle.", "In HSE06, by the DFT code, at the same positions and without spin–orbit coupling, the layer's gap is 5.33 eV, direct or nearly so. The crystal's gap in HSE06 is 5.31 eV.", "In the DFT code's r²SCAN+rVV10, the layer's gap is 4.08 eV with spin–orbit coupling and 4.45 eV without. The edges weren't searched for, so the gap with it may be narrower.", "The remaining notes are on the crystal's structure and ground state.", "The ground state's band edges weren't searched for again with spin–orbit coupling, so its gap with that may be too wide."]}, "run_times": {"this_property": ["r²SCAN+rVV10 single point, 18 runs (74 atoms): from 9 s (3×3×3 k-mesh) to 20 s (9 k-points, cell with vacuum) on 16 vCPUs, summing to 4.0 min.", "r²SCAN+rVV10 relaxation in a fixed cell, 8 runs (74 atoms): from 31 s (3×3×3 k-mesh, 11 steps) to 48 s (9 k-points, cell with vacuum, 12 steps) on 16 vCPUs (AMD EPYC), summing to 4.9 min.", "r²SCAN+rVV10 single point with band energies, 6 runs (74 atoms, 9 k-points, cell with vacuum): from 41 s (bands at 21 k-points) to 80 s (bands at 61 k-points) on 16 vCPUs (AMD EPYC), summing to 6.1 min.", "HSE06 single point with band energies (74 atoms, 4 k-points, bands at 4 k-points, cell with vacuum): 95 s on 32 vCPUs (AMD EPYC).", "HSE06 single point with band energies (74 atoms, 6 k-points, bands at 2 k-points): 40 s on 16 vCPUs (AMD EPYC).", "r²SCAN+rVV10+SOC single point with band energies (74 atoms, 6 k-points, bands at 16 k-points, cell with vacuum): 1.8 min on 16 vCPUs (AMD EPYC).", "Together these used 5.5 vCPU-hours."]}}